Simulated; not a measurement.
{"formula": "Se", "space_group": "P3_121", "property": "point defect", "of": {"defect": "Br on Se's site"}, "method": {"name": "r²SCAN+rVV10 supercell at one k-point, searched from several starting structures in PBEsol, corrected for its size, and set against HSE06's band edges", "program": "VASP 6.6.1, with our DFT code for the band edges and the permittivity, and pydefect 0.10.1 for the correction", "known_error": "Twenty donors' levels were 0.15 eV from measured ones on average, but the seven deeper than 0.1 eV were 0.4 off and the worst 1.4; formation energies were 0.5 eV off for Schottky and Frenkel pairs, nearly all in halides, and a like calculation of neutral oxygen vacancies was 0.8 eV off."}, "notes": ["Charges from +1 to −1 were calculated, in a supercell of 54 atoms whose images lie 12.5 Å apart. There, at one mean-value k-point, away from Γ, VASP relaxed ten defect structures with PBEsol, and then, with r²SCAN+rVV10, the best at each charge that the defect held. A relaxation stops, often at its first step in the second functional, once it is predicted to gain under 4 meV more in the first or 8 meV in the second, and that gain is counted. One that runs out of steps may have up to 50 meV left. The size correction (after Kumagai and Oba) uses a static permittivity of 9.9 to 15.6 by axis.", "Br₂ is taken as no richer than at 1000 K and 1 bar, and all else is at 0 K."], "caution": "Some of these results are doubtful; see the notes after them.", "structure": {"cell": {"a": 4.299, "c": 5.036}, "sites": [["Se", "3a", 0.2282, 0, "1/3"]], "relaxed_in": "r²SCAN+rVV10", "starting_structure": "a measured one from the Crystallography Open Database"}, "values": {"host_band_gap_eV": 1.57, "stable_charges": [1, 0, -1], "transition_levels": [{"charges": "+1/0", "above_valence_band_eV": 0.6, "below_conduction_band_eV": 0.97}, {"charges": "0/-1", "above_valence_band_eV": 0.81, "below_conduction_band_eV": 0.76}], "formation_energy_with_fermi_level_at_valence_band_top_eV": {"+1": 1.17, "0": 1.77, "-1": 2.58}, "formation_energy_with_fermi_level_in_mid_gap_eV": 1.77, "growth_for_these_energies": {"favours_the_defect": "most", "chemical_potentials_from_elements_at_0_K_eV": {"Br": -1.08, "Se": 0.0}, "in_equilibrium_with": ["Br₂ gas at 1000 K and 1 bar"]}, "unpaired_electrons": {"+1": 0, "0": 1, "-1": 0}, "capture_of_a_carrier": {"charge_before": -1, "captures": "hole", "zero_phonon_line_eV": 0.81, "relaxation_energy_eV": 0.35, "mean_phonon_energy_meV": 9, "huang_rhys_factor": null, "classical_barrier_to_nonradiative_capture_eV": 0.15, "emission_peak_if_radiative_eV": 0.46, "emission_width_at_300_K_eV": 0.32}}, "ground_state": {"method": "r²SCAN+rVV10", "program": "our DFT code", "energy_above_hull_meV_per_atom": 0, "magnetic_order": "none"}, "notes_on_the_results": {"notes": ["Aligned by the mean electrostatic potential, HSE06's valence-band top lies 0.20 eV below r²SCAN+rVV10's, and its conduction-band bottom 0.31 eV above r²SCAN+rVV10's, whose gap is 1.06 eV with the supercell's settings. Unless it is said below, a deep level stays put while those edges move, so its depth changes by that edge's shift.", "At a charge of +1, it has 2 Se at 2.70 to 2.74 Å, where Se had 2 Se at 2.39 Å, and lies 0.3 Å off the site. At a charge of 0, with one unpaired electron and 54% of the atoms' spin on one Se, it has 1 Se at 2.48 Å, where Se had 2 Se at 2.39 Å (of which 1 Se is now 3.18 Å away), and lies 0.4 Å off the site. At a charge of −1, it has 1 Se at 2.51 Å, where Se had 2 Se at 2.39 Å (of which 1 Se is now 3.47 Å away), and lies 0.4 Å off the site, and one Se atom has moved 1.5 Å away from the defect's site.", "At a charge of −1 the defect can capture a hole from the valence-band top, which frees 0.81 eV. The atoms then move, by 18.3 amu^½ Å in mass-weighted distance, and give 0.35 eV to phonons, so the emission peaks at 0.46 eV. By the forces that set off that motion, the phonons' mean energy is 9 meV, and so the Huang–Rhys factor is 39. That makes the band 0.13 eV wide at half its height in the cold, and 0.32 eV at 300 K. The two states' parabolas cross 0.15 eV up, which is the classical barrier to capture without light. Any error in HSE06's gap passes into these energies. Stiff modes rule the phonons' mean energy, and far softer ones the atoms' motion, so that Huang–Rhys factor can't be trusted. In our tests in GaN, this method's emission peaks were 0.15 to 0.9 eV too low.", "The charge 0 is stable by only 0.10 eV, which is within this method's error, so it may not be stable at all. Only the nearest neighbours are listed, so longer bonds may be left out.", "The remaining notes are on the crystal's structure and ground state.", "At its size, the gap in r²SCAN+rVV10 is typically 20 to 40% too narrow, by our tests, and can be under half the real one."]}, "run_times": {"this_property": ["Our DFT code, r²SCAN single point, 2 runs (3 atoms): 6 s (135 k-points) and 7 s (486 k-points) on 4 vCPUs (AMD EPYC).", "Our DFT code, r²SCAN single point with band energies, 6 runs (3 atoms): from 5 s (135 k-points, bands at 32 k-points) to 8 s (135 k-points, bands at 106 k-points) on 4 vCPUs (AMD EPYC), summing to 39 s.", "Our DFT code, HSE06 single point with band energies (3 atoms, 243 k-points, bands at 5 k-points): 43 s on 16 vCPUs (AMD EPYC).", "Our DFT code, r²SCAN DFPT Γ-point phonons, permittivity and Born charges with their ground state (3 atoms, 288 k-points, 12×12×12 k-mesh for the density and further k-points of its own for the field's response): 79 s on 4 vCPUs (AMD EPYC).", "pydefect, finite-size charge corrections, 10 runs: 2 to 3 s each on 4 vCPUs, summing to 24 s.", "Its runs, timed or not, include those on the perfect crystal, and any on an element, but not those behind its hull of competing phases."]}}